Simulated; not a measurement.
{"formula": "CrOCl", "space_group": "Pmmn", "property": "the elastic constants, and the bulk, shear and Young's moduli", "method": {"name": "small strains, starting from the crystal as relaxed in rev-vdW-DF2", "program": "VASP 6.6.1", "run_in": "rev-vdW-DF2", "as_run": ["VASP strained the relaxed crystal, in rev-vdW-DF2."], "by_quantity": ["bulk modulus: rev-vdW-DF2, Hill's mean"], "in_general": "The cell is strained slightly along each independent direction, its atoms are relaxed, and the elastic constants are read from the stresses, in the ground state's own method and magnetic order. The moduli are Hill's means for a dense polycrystal at 0 K. They say how a perfect crystal gives at first, and nothing of when it yields or breaks. Our DFT code, VASP or ABINIT gives the forces and stresses, and our own scripts fit the constants to them. Outside our DFT code they also relax the atoms, and they correct VASP's stress for its cutoff."}, "notes": ["VASP strained the relaxed crystal, in rev-vdW-DF2."], "caution": "Some of these results are doubtful; see the notes after them.", "structure": {"origin_choice": 2, "cell": {"a": 3.166, "b": 3.859, "c": 7.745}, "sites": [["Cr", "2a", 0.25, 0.25, 0.1091], ["O", "2b", 0.25, 0.75, 0.0557], ["Cl", "2b", 0.25, 0.75, 0.6723]], "relaxed_in": "rev-vdW-DF2", "starting_structure": "a calculated one from the Materials Project"}, "values": {"bulk_modulus_in_GPa": 43, "shear_modulus_in_GPa": 30, "Young's_modulus_in_GPa": 72}, "notes_on_the_results": {"notes": ["Elastic constants in GPa (atoms relaxed under strains of about 1%, x along a and y in the plane of a and b, averaged over magnetic domains): C₁₁ = 146, C₁₂ = 27.0, C₁₃ = 14.2, C₂₂ = 247, C₂₃ = 12.0, C₃₃ = 29.8, C₄₄ = 12.9, C₅₅ = 13.7, C₆₆ = 43.8.", "A polycrystal, by Hill's mean: bulk modulus 43.0 GPa, shear modulus 29.6 GPa, Young's modulus 72.3 GPa, Poisson's ratio 0.22. The crystal is so anisotropic that the mean is only a rough guide, since Reuss's and Voigt's bounds put the bulk modulus between 27.3 and 58.8 GPa and the shear modulus between 20.5 and 38.7 GPa."]}, "run_times": {"this_calculation": ["The learned potential PET-OMat, finite-difference Hessian to precondition DFT's relaxation, 9 runs (12 atoms): 10 s each on 4 vCPUs (AMD EPYC), summing to 90 s.", "VASP, rev-vdW-DF2 relaxation in a fixed cell for the elastic constants, 9 runs (12 atoms, 96 k-points, spin-polarised): from 3.5 min (1 step) to 13 min (4 steps) on 16 vCPUs, summing to 87 min.", "Together these used 23 vCPU-hours."]}}